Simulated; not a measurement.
{"formula": "NaFeGaH6", "space_group": "P312", "property": "refractive index and optical absorption", "method": {"name": "r²SCAN by independent particles, moved to HSE06's gap, without excitons, local fields, phonons or spin–orbit coupling", "program": "dft"}, "notes": ["The onsets share the error of HSE06's gap. In our tests on eight compounds of Cr, Fe, Co or Ni without moments, HSE06's gap was always wider than the measured one, by 0.5 to 2.3 eV, about as much as it lay above plain r²SCAN's.", "Coordinates of k are in the reciprocal axes of the conventional cell.", "The remaining notes are on the crystal's structure and ground state.", "The gap in r²SCAN is typically 20 to 30% too narrow, by our tests."], "caution": "Some of these results are doubtful; see the notes after them.", "structure": {"cell": {"a": 4.271, "c": 5.131}, "sites": [["Na", "1a", 0, 0, 0], ["Fe", "1d", "1/3", "2/3", 0.5], ["Ga", "1f", "2/3", "1/3", 0.5], ["H", "6l", 0.0494, 0.3813, 0.306]], "relaxed_in": "r²SCAN", "starting_structure": "a calculated one from the Alexandria database"}, "values": {"refractive_index_at_long_wavelengths": 1.99, "electronic_permittivity": 3.95, "refractive_index_at_589_nm": 2.05, "refractive_index_at_589_nm_by_polarisation": {"across c": 2.15, "along c": 1.83}, "birefringence_at_long_wavelengths": 0.269, "birefringence_at_589_nm": 0.311, "abbe_number": 22, "onset_of_direct_absorption_at_1_per_μm_eV": 3.61, "onset_above_band_gap_eV": 0.16, "onset_of_direct_absorption_at_10_per_μm_eV": 4.17, "direct_absorption_at_589_nm_per_μm": 0, "efficiency_of_an_ideal_solar_cell_0.5_μm_thick_by_direct_absorption_percent": 1.0}, "ground_state": {"method": "r²SCAN", "program": "dft", "energy_above_hull_meV_per_atom": 49, "magnetic_order": "none"}, "notes_on_the_results": {"notes": ["The shift to HSE06's gap, of 1.74 eV, is probably set by d or f levels. It would then be false for the other transitions, and this spectrum far from the real one.", "Every transition is moved up by 1.74 eV, which makes the least direct gap 3.45 eV, as in HSE06. That is also its band gap, to within 0.02 eV.", "The transition across r²SCAN's least direct gap, at a point near k = (0.33, 0.33, 0.47), is weak: its Kane energy 2|p|²/m is 0.01 eV, as a mean over polarisations (0.00 across c and 0.04 along c). No transition at that point up to 3.0 eV higher has a mean Kane energy of 1 eV.", "The polarisations' onsets lie close together: their spread, from where one reaches 1 per μm to where all do, is 0.03 eV.", "Up to 10 eV, the mean ε₂, smoothed by 0.1 eV, has peaks of 2.3 at 5.8 eV and 6.3 at 7.2 eV.", "The shift exceeds the gap that it corrects, so the strength of the absorption near the edge is uncertain.", "If this gap lies between the filled and the empty d levels of Fe, HSE06 may overstate it, since in pyrite it sets such levels over 1 eV farther apart than GW does (Zhang and Jiang, 2021, Front. Chem. 9, 747972). The onsets would then be too high, and the index too low."], "on_the_method": {"known_error": "In our test on pyrite, in which so large a shift was set by d levels, this method put the edge of absorption over 1 eV too high."}}, "run_times": {"this_property": ["HSE06 single point with band energies (9 atoms, 135 k-points, bands at 6 k-points): 11 s on 16 vCPUs (AMD EPYC).", "r²SCAN single point with independent-particle optics (9 atoms, 294 k-points, 49 bands, k·p interpolation between the k-points): 37 s on 4 vCPUs (Intel Xeon).", "r²SCAN single point with independent-particle optics (9 atoms, 294 k-points, 1 k-point for the optics, 18 empty bands): 17 s on 4 vCPUs (Intel Xeon).", "Together these used 6.5 vCPU-minutes."]}}